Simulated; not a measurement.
{"formula": "NaFe3(SO4)2(OH)6", "space_group": "C2", "property": "vacancy", "of": {"defect": "O vacancy", "site": ["O", "4c", 0.098, 0.4828, 0.4036], "charge": 0}, "method": {"name": "r²SCAN+U (U = 2.5 eV on Fe) supercell, relaxed in a fixed cell", "program": "dft", "known_error": ""}, "notes": ["It is in an antiferromagnetic supercell of 104 atoms that repeats every 10.1 Å.", "With a U, the energy of elemental O has a shift that is fitted to measured formation enthalpies.", "In the compound the chemical potential of O is at most its element's, and wherever it is lower, the vacancy costs less by as much.", "Only the neutral defect was calculated, though in a crystal with a gap a charged one may cost less.", "An element's sites are numbered in the order in which the structure lists them.", "The remaining notes are on the crystal's structure and ground state.", "In our tests on oxides, the gap in r²SCAN with a U missed measured ones by 0.5 eV on average, and was about as often too wide as too narrow.", "r²SCAN+U can choose the wrong magnetic order, or give one to a crystal that really has none."], "caution": "Some of these results are doubtful; see the notes after them.", "values": {"formation_energy_with_its_atom_put_in_its_element_eV": 3.03, "element_as": "O₂'s fitted energy", "change_of_net_moment_muB": 0.0}, "structure": {"cell": {"a": 11.782, "b": 7.344, "c": 6.936, "beta": 121.2}, "sites": [["Na", "2a", 0, 0, 0], ["Fe", "2b", 0, 0.9812, 0.5], ["Fe", "4c", 0.249, 0.7322, 0.9998], ["H", "4c", 0.012, 0.688, 0.6936], ["H", "4c", 0.0126, 0.2781, 0.6919], ["H", "4c", 0.1931, 0.4824, 0.7183], ["S", "4c", 0.1868, 0.4819, 0.3141], ["O", "4c", 0.069, 0.1704, 0.7434], ["O", "4c", 0.07, 0.7944, 0.7421], ["O", "4c", 0.098, 0.4828, 0.4036], ["O", "4c", 0.1613, 0.3165, 0.1744], ["O", "4c", 0.1615, 0.6471, 0.1742], ["O", "4c", 0.1734, 0.9818, 0.4955], ["O", "4c", 0.2426, 0.4826, 0.8827]], "relaxed_in": "r²SCAN+U (U = 2.5 eV on Fe)", "starting_structure": "a measured one from the Crystallography Open Database"}, "ground_state": {"method": "r²SCAN+U", "program": "dft", "energy_above_hull_meV_per_atom": 0, "magnetic_order": "antiferromagnetic"}, "notes_on_the_results": {"notes": ["Of the sites that DFT relaxed, the cheapest is O3.", "Relaxing moves the nearest atom, S, by 0.14 Å inwards. The distances that shorten by 0.4 Å or more, to under 3.6 Å, are 2 H–O from 2.66 to 2.22 Å.", "The crystal's gap in r²SCAN+U is 2.56 eV, and the vacancy leaves no level deep in it, and no free electrons or holes. Its filled levels lie up to about 0.2 eV above the valence band, so any electrons that it frees lie there or lower.", "Taken as a simple anion's, the vacancy frees two electrons. A U can hold them on single atoms, so relaxations were started with them on chosen atoms, and with none chosen. In the lowest, no single atom with a U takes up much of them. Every start ended in that state. Other placements may be lower.", "A learned potential (PET-OMat) gave DFT its first guesses, and found no other low minimum by pushing the atoms around this vacancy. Also relaxed: O4, 0.14 eV higher (its largest move is Na's 0.35 Å); O6, 0.15 eV higher (its largest move is Na's 0.28 Å); O5, 0.15 eV higher (its largest move is S's 0.22 Å). Further sites were relaxed only with that potential, which puts O2, O7 and O1 higher, though it can misrank them.", "The remaining notes are on the crystal's structure and ground state.", "The crystal's relaxation began in space group R-3m with 26 atoms in the primitive cell, and didn't keep that symmetry.", "In rougher runs, whose k-points may differ, another magnetic order lies only 0.6 meV per Fe above the one that is given, and has a gap in r²SCAN+U that is about 0.3 eV narrower.", "A non-collinear magnetic order, of which none was calculated, is likely to be lower."]}, "run_times": {"this_property": ["The learned potential PET-OMat, relaxations of a supercell with a vacancy (103 atoms, 7 defect positions): 4.0 min on 16 vCPUs (AMD EPYC).", "r²SCAN+U relaxation in a fixed cell, 12 runs (8 k-points, spin-polarised): from 97 s (103 atoms, 6 steps) to 3.3 min (103 atoms, 10 steps) on 16 vCPUs (Intel Xeon), summing to 29 min.", "r²SCAN+U single point, 6 runs (spin-polarised): from 38 s (52 atoms, 32 k-points) to 1.7 min (103 atoms, 16 k-points) on 16 vCPUs (Intel Xeon), summing to 7.9 min.", "Together these used 11 vCPU-hours.", "Its runs, timed or not, include those on the perfect crystal, but not any shared ones behind its element's energy."]}}